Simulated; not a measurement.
{"formula": "La2MgNi3Sn4", "space_group": "P-4m2", "property": "Bader charges", "method": {"name": "r²SCAN, with Bader's analysis of the density", "program": "our DFT code", "known_error": "In our tests on over 100 crystals, our DFT code's and VASP's mean charges of an element differed by 0.01 e in the median, and by about 0.3 e at most, in perchlorates, where our DFT code's match a calculation with all the electrons."}, "notes": ["Sites are numbered by element in the order of the structure's list, and are given only where an element's atoms differ by 0.05 e or more.", "A Bader charge is not an oxidation state: in a salt it's usually smaller, and in an alloy it also counts how the atoms share the space.", "Our own script averages the atoms' charges, and gives any maximum of the density on a bond between two like atoms of a non-metal or metalloid to those atoms.", "Electrons between the atoms, as in an electride, count as an atom's unless the density has a maximum there.", "The values leave out spin–orbit coupling."], "values": {"mean_charges_e": {"La": 1.5, "Mg": 1.51, "Ni": -0.65, "Sn": -0.64}, "charges_of_unlike_sites_e": {"Ni1": -0.59, "Ni2": -0.67, "Sn1": -0.09, "Sn2": -0.09, "Sn3": -1.19}, "mean_basin_volumes_Å3": {"La": 23.2, "Mg": 6.6, "Ni": 18.0, "Sn": 27.2}}, "structure": {"cell": {"a": 4.462, "c": 10.828}, "sites": [["La", "2g", 0, 0.5, 0.2584], ["Mg", "1a", 0, 0, 0], ["Ni", "1b", 0.5, 0.5, 0], ["Ni", "2g", 0, 0.5, 0.6188], ["Sn", "1c", 0.5, 0.5, 0.5], ["Sn", "1d", 0, 0, 0.5], ["Sn", "2g", 0, 0.5, 0.8528]], "relaxed_in": "r²SCAN", "starting_structure": "a calculated one from the Alexandria database"}, "ground_state": {"method": "r²SCAN", "program": "our DFT code", "energy_above_hull_meV_per_atom": 38, "magnetic_order": "none"}, "run_times": {"this_property": ["Our DFT code, r²SCAN single point with Bader charges (10 atoms, 384 k-points): 53 s on 4 vCPUs (AMD EPYC)."]}}